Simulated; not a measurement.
{"step": "Ti(CH3)2* → Ti(CH3)* + CH3*", "face": "TiSi(210)", "about": "Part of a network of reactions for the thermal atomic layer deposition of TiSi on itself. The slab was cut from the crystal at rev-vdW-DF2's lattice (a = 6.520, b = 3.632, c = 4.994 Å), and is 8.2 Å thick, with its lowest 56% of atoms held and Si outermost. In rev-vdW-DF2 it had the lowest surface energy of 38 endings of 9 low-index faces that aren't polar, each in its smallest cell, at chemical potentials midway between those of the film's equilibria with its two neighbouring solids. In rev-vdW-DF2's tests of this slab with Cl, CO and an adatom, a finer k-mesh than the energies' moved an energy of adsorption by up to 0.005 eV (0.3%), a wider cell (where the site was the same) by 0.006 eV (0.4%), and more held layers by 0.03 eV (1.6%), where the percentages are of those energies' mean size.", "method": "Plane-wave PAW DFT in our DFT code. rev-vdW-DF2 made the structures and vibrations, from starts that learned potentials proposed, and r²SCAN+rVV10, optB88-vdW and RPBE are single points on those structures. optB88-vdW is close kin to rev-vdW-DF2, so their agreement shows little, and RPBE has no dispersion, so it binds large fragments too weakly. A star marks what is adsorbed. Each fragment is alone in its cell on a clean face, where a film that grows is crowded and rough. Energies are electronic, with no zero-point energy unless they say so. The slab is Ti32Si32, with its lowest 36 atoms held, in a cell of 0.97 nm² by 25 Å, with a dipole correction. Its k-mesh is 2×2 shifted for structures and 3×3 shifted for energies, which are extrapolated from a Gaussian smearing of 0.2 eV. Each energy had a search for lower electronic states. rev-vdW-DF2's also tested for a magnet, and the other methods have spin only where it found one. Wavenumbers are with the slab held still, so by the reduced mass the stretch of a bond to one of its atoms is too low, by up to about half where that atom is much the lighter. Reactants and products are each at their lowest found, and apart, from runs that aren't among those timed here. Atoms count as bonded within 1.22 times the sum of their covalent radii plus 0.1 Å, and hollows of different stacking aren't told apart.", "search": "The learned potential PET-MAD began 18 scans and 40 guesses with the bonds half made, and refined the lowest, which it also tried at 24 other places. Another learned potential climbed from 32 copies of the lowest tops. DFT tried 4 of the lowest paths, and a lower one may exist. Moves between sites and conformers are taken to be faster than the step. One calculator jumped between all these structures, which is the likely cause of any warning on its trajectory's energy.", "known_errors": ["Against 15 barriers of small molecules on Ru, Rh, Ir and NiAl, derived from measurements (three are those of functionals that match molecular beams, one of them RPBE), the mean absolute error was 0.41 eV (46% of the mean size) in rev-vdW-DF2, 0.50 (55%) in r²SCAN+rVV10, 0.35 (39%) in optB88-vdW and 0.16 (18%) in RPBE. On average rev-vdW-DF2 put the 7 from the gas 0.56 eV (77%) too low, the 5 splittings on the surface 0.29 eV (31%) too low and the 3 recombinations 0.28 eV (22%) too high. In rev-vdW-DF2, 29 differences between them of over 0.2 eV (0.87 on average) were 58% off, and 86% had the right sign. So rev-vdW-DF2 missed our pass mark (0.2 eV and 25%, with differences under 50% off and 85% right in sign). RPBE met it. Trends between faces are barely tested. No measured case had a halogen, a precursor or a large ligand, or was on Mo or a silicide.", "In all 26 whole reactions that were checked against tabulated enthalpies (of metal halides, carbonyls and RuO₄), all four methods put the way from the gaseous precursor to the film too far uphill, by a mean 1.6 to 1.9 eV a molecule (47% to 57% of the mean size). Their spread doesn't show this error, and how it's shared among the steps is unknown.", "A random 162 steps were searched again on PET-MAD alone, about three times as hard and from another seed. In rev-vdW-DF2 its top was over 0.1 eV lower (about 14% of a typical barrier) in 24, and that much higher in 11. Only 10 of the lower ones were converged saddles that lead to the products, and those were at most 0.5 eV lower.", "As a test of the program alone, VASP made r²SCAN+rVV10 single points on the same structures for 1099 steps of smaller fragments without spin. Its barriers differed from our DFT code's by a mean 0.004 eV (0.6% of their mean size), and by at most 0.03."], "outcome": "The top is a saddle that was converged on DFT's forces, with a negative curvature along its mode. DFT relaxations from its two sides gave the structures before and after it. Those could stop at 0.05 eV/Å, so either may be a shelf and no true minimum.", "top_above_the_reactants_eV": {"rev-vdW-DF2": 1.06, "r²SCAN+rVV10": 1.18, "optB88-vdW": 1.09, "RPBE": 1.14, "range": "0.12 eV, 11% of their mean size (0.12 eV without RPBE)"}, "reaction_energy_eV": {"rev-vdW-DF2": 0.78, "r²SCAN+rVV10": 0.77, "optB88-vdW": 0.84, "RPBE": 0.91, "range": "0.14 eV, 17% of their mean size (0.07 eV without RPBE)", "signs": "agree"}, "rates": {"about": "By transition-state theory, at kT/h over the highest in free energy of the top and the two sides, with no tunnelling, diffusion or count of equivalent paths. Where two fragments meet, a constant is per site, and is to be multiplied by both coverages. The adsorbate's atoms vibrate harmonically on a rigid slab, with imaginary modes and those under 50 cm⁻¹ raised to that, which understates the entropy of what is loosely bound.", "°C": [200, 300, 400], "forward": {"rev-vdW-DF2_zero_point_change_to_the_top_eV": 0.01, "rev-vdW-DF2_prefactor_over_the_top_at_300_°C_per_s": "2.7e+12", "log10_rate_constant_per_s": {"rev-vdW-DF2": [1.1, 3.0, 4.4], "r²SCAN+rVV10": [-0.2, 2.0, 3.5], "optB88-vdW": [0.8, 2.8, 4.2], "RPBE": [0.2, 2.3, 3.8], "range": [1.3, 1.0, 0.9], "range_without_RPBE": [1.3, 1.0, 0.9]}}, "backward": {"rev-vdW-DF2_zero_point_change_to_the_top_eV": -0.03, "rev-vdW-DF2_prefactor_over_the_top_at_300_°C_per_s": "7.1e+12", "log10_rate_constant_per_s": {"rev-vdW-DF2": [10.2, 10.7, 11.0], "r²SCAN+rVV10": [8.8, 9.5, 10.0], "optB88-vdW": [10.6, 11.0, 11.3], "RPBE": [10.7, 11.1, 11.4], "range": [1.9, 1.6, 1.4], "range_without_RPBE": [1.8, 1.5, 1.3]}}}, "in_rev-vdW-DF2": {"apart": {"Ti(CH3)2*": "Ti to 2 Si and 3 Ti; C to 1 Ti (×2)", "Ti(CH3)*": "Ti to 2 Si and 3 Ti; C to 1 Ti", "CH3*": "C to 1 Si and 2 Ti; H to 1 Ti"}, "along_the_path": {"before": {"eV_against_the_top_on_the_structures_mesh": -1.04, "parting_Ti1–C2_Å": 2.16, "bonded": "Ti to 2 Si and 3 Ti; C to 1 Ti (×2)"}, "top": {"eV_against_the_top_on_the_structures_mesh": 0.0, "parting_Ti1–C2_Å": 3.02, "bonded": "Ti to 2 Si and 3 Ti; C to 1 Si and 1 Ti; C to 1 Ti"}, "after": {"eV_against_the_top_on_the_structures_mesh": -0.21, "parting_Ti1–C2_Å": 3.9, "bonded": "Ti to 2 Si and 3 Ti; C to 1 Si and 2 Ti; H to 1 Ti; C to 1 Ti"}}, "at_the_top": {"bonds_to_the_slab_Å": {"Ti1–Si(s)": [2.41, 2.88], "Ti1–Ti(s)": [2.79, 2.88, 2.97], "C2–Si(s)": [1.98], "C2–Ti(s)": [2.6], "C6–Ti(s)": [2.41]}, "own_bonds_Å": {"C2–H3": 1.1, "C2–H4": 1.12, "C2–H5": 1.13, "Ti1–C6": 2.09, "C6–H7": 1.12, "C6–H8": 1.11, "C6–H9": 1.12}, "bader_charge_e": -0.32, "bader_charges_e": {"Ti1": 1.01, "C2": -0.71, "H3": 0.04, "H4": -0.04, "H5": -0.04, "C6": -0.56, "H7": -0.03, "H8": 0.02, "H9": -0.01}, "work_function_eV": {"clean": 4.59, "with_it": 3.65}, "d_band_centre_of_the_bonded_atoms_when_clean_eV": 1.03, "largest_move_of_a_slab_atom_Å": 0.35, "wavenumbers_cm-1": "125i 95 126 155 177 241 245 261 308 370 431 520 536 644 723 1132 1250 1281 1333 1354 1433 2659 2768 2784 2843 2899 2938", "structure_Å": "Ti1 0.00 0.00 1.26; C2 2.41 -1.78 1.65; H3 3.24 -2.36 2.08; H4 2.07 -1.09 2.46; H5 1.60 -2.56 1.52; C6 -1.01 1.64 2.08; H7 -0.08 1.82 2.67; H8 -1.54 2.61 2.05; H9 -1.67 0.94 2.64; Si(s) -0.81 -0.14 -1.00; Ti(s) 1.46 1.10 -0.85; Ti(s) -1.25 2.23 -0.25; Ti(s) 0.93 -2.11 -0.47; Si(s) -1.60 -2.12 0.14; Si(s) 3.00 -0.68 0.11"}}, "run_times": ["a search for a fragment's poses with the learned potential PET-MAD (73 atoms): 954 s on 16 vCPUs (Intel Xeon).", "a search for a step's saddles with the learned potential PET-MAD (73 atoms): 801 s on 16 vCPUs (Intel Xeon).", "rev-vdW-DF2 search for a saddle and its ends in our DFT code, with the learned potential PET-MAD choosing the steps, 2 runs (73 atoms): 495 to 1,218 s each on 16 vCPUs (AMD EPYC, Intel Xeon).", "rev-vdW-DF2 relaxation of a slab in our DFT code (64 atoms): 52 s on 16 vCPUs (Intel Xeon).", "rev-vdW-DF2 single point on a slab in our DFT code, with a search for lower electronic states, 3 runs (64 to 73 atoms): 60 to 227 s each on 16 vCPUs (AMD EPYC, Intel Xeon).", "r²SCAN+rVV10 single point on a slab in our DFT code, with a search for lower electronic states, 2 runs (64 to 73 atoms): 334 to 346 s each on 16 vCPUs (Intel Xeon).", "optB88-vdW single point on a slab in our DFT code, with a search for lower electronic states, 2 runs (64 to 73 atoms): 47 to 72 s each on 16 vCPUs (Intel Xeon).", "RPBE single point on a slab in our DFT code, with a search for lower electronic states, 2 runs (64 to 73 atoms): 32 to 53 s each on 16 vCPUs (Intel Xeon).", "searches for saddles and their ends with a learned potential, and not DFT (73 atoms): 37 s on one shared H100.", "rev-vdW-DF2 force constants of an adsorbate by finite differences in our DFT code, 2 runs (73 atoms): 288 to 1,137 s each on 16 vCPUs (AMD EPYC, Intel Xeon)."]}